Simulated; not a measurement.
{"formula": "ZrW2O8", "space_group": "P2_13", "property": "relaxed structure and ground state", "method": {"name": "PBE+D3", "program": "dft", "in_general": "The crystal is relaxed with density functional theory in a plane-wave PAW code, using PBE+D3, with spin. That is PBE, a GGA functional, with the D3(BJ) correction for dispersion forces. DFT starts from a learned potential's guess (PET-MAD or PET-OMat) where that lies near the starting structure, and from the starting structure too where the guess goes far. A few collinear magnetic orders are tried wherever a moment survives, and the relaxation keeps the starting symmetry unless such an order lowers it. All this is at 0 K, for perfectly ordered crystals, without zero-point energy, spin–orbit coupling or a Hubbard U."}, "caution": "Some of these results are doubtful; see the notes after them.", "values": {"volume_Å3_per_atom": 17.94, "density_g_per_cm3": 4.94, "formation_energy_eV_per_atom": -2.474, "band_gap_eV": 3.7, "least_direct_gap_eV": 3.77, "magnetic_order": "none"}, "structure": {"cell": {"a": 9.241}, "sites": [["Zr", "4a", 0.2511, 0.2511, 0.2511], ["W", "4a", 0.5904, 0.5904, 0.5904], ["W", "4a", 0.8518, 0.8518, 0.8518], ["O", "4a", 0.4827, 0.4827, 0.4827], ["O", "4a", 0.7429, 0.7429, 0.7429], ["O", "12b", 0.0386, 0.8082, 0.8185], ["O", "12b", 0.0439, 0.3023, 0.1867]], "relaxed_in": "PBE+D3", "starting_structure": "a measured one from the Crystallography Open Database", "before_relaxation": {"space_group": "P2_13", "cell": {"a": 9.155}, "sites": [["Zr", "4a", 0.2515, 0.2515, 0.2515], ["W", "4a", 0.5913, 0.5913, 0.5913], ["W", "4a", 0.8509, 0.8509, 0.8509], ["O", "4a", 0.4833, 0.4833, 0.4833], ["O", "4a", 0.7414, 0.7414, 0.7414], ["O", "12b", 0.0381, 0.8058, 0.82], ["O", "12b", 0.0427, 0.3026, 0.1883]]}}, "measured": ["Measured at an unlisted temperature: a = 9.155 Å (Acta Crystallographica C 51, 2210, 1995; COD 1000396). The relaxed volume is 2.8% larger. In the measured cell, the relaxed fractional coordinates put every atom within 0.03 Å of its measured place."], "notes_on_the_results": {"notes": ["Relaxed ZrW₂O₈: space group P2_13, 44 atoms in the primitive cell, 17.94 Å³ per atom, 4.94 g/cm³", "Neighbours: Zr has 6 O (3 at 2.06 and 3 at 2.11 Å) [ZrO₆ octahedron]. W1 has 5 O (1 at 1.72, 3 at 1.82 and 1 at 2.44 Å). W2 has 4 O (1 at 1.74 and 3 at 1.80 Å) [WO₄ tetrahedron]. O1 has 1 W at 1.72 Å. O2 has 2 W at 1.74 and 2.44 Å (180° apart). O3 and O4 have 1 W at 1.80 to 1.82 Å and 1 Zr at 2.06 to 2.11 Å (W–O–Zr 154 to 172°). The shortest Zr–W distance is 3.78 Å.", "Formation energy: −2.474 eV per atom, from hcp Zr (space group P6_3/mmc), bcc W (space group Im-3m) and O₂ molecules.", "D3's coefficients for W aren't steady in this crystal. As its lengths go from 85% to 102%, their change moves D3's energy by 29 meV per atom, by the program s-dftd3. In our tests of HSE06+D3, crystals in which it moved by over 8 meV per atom typically came out 2% larger in volume than in r²SCAN+rVV10, and others 3% smaller. So this cell and its energy may be false.", "Magnetism: no moments survive from a start with parallel spins.", "Band gap (PBE+D3): 3.70 eV, indirect, from R to a point near k = (0.43, 0, 0). The least direct gap is 3.77 eV, at a point near k = (0.43, 0, 0). Here k is in the reciprocal axes of the conventional cell."], "on_the_method": {"caveats": ["D3's coefficients for W aren't steady in this crystal. As its lengths go from 85% to 102%, their change moves D3's energy by 29 meV per atom, by the program s-dftd3. In our tests of HSE06+D3, crystals in which it moved by over 8 meV per atom typically came out 2% larger in volume than in r²SCAN+rVV10, and others 3% smaller. So this cell and its energy may be false.", "D3's coefficients change steeply with this crystal's size, which may have given it a false cell, energy, modulus or magnetic order."]}}, "run_times": {"this_calculation": ["The learned potential PET-MAD, first guess at the structure, which DFT may not use (44 atoms): 13 s on 4 vCPUs (Intel Xeon).", "PBE+D3 single point, 2 runs (44 atoms): 32 s (54 k-points) and 38 s (3×3×3 k-mesh, spin-polarised) on 4 vCPUs (AMD EPYC).", "PBE+D3 relaxation (44 atoms, 3×3×3 k-mesh, 8 steps): 14 s on 16 vCPUs (AMD EPYC).", "PBE+D3 single point with band energies, 3 runs (44 atoms, 3×3×3 k-mesh): from 22 s (bands at 34 k-points) to 56 s (bands at 23 k-points) on 16 vCPUs, summing to 2.0 min.", "s-dftd3, D3 dispersion energies at several volumes (44 atoms): 1 s on 4 vCPUs (Intel Xeon).", "Together these used 41 vCPU-minutes."]}}